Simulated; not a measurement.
{"formula": "RbAgInBr6", "space_group": "C2", "property": "band gap", "method": {"name": "HSE06, without phonons or spin–orbit coupling", "program": "dft", "known_error": "We have no test on such magnets, and in our tests on 44 magnetic insulators of 3d metals HSE06 missed the measured gap by 0.7 eV on average."}, "notes": ["Whether the gap is direct is judged in the zone of the magnetic cell, which is twice as large as the crystal's primitive cell and folds its bands.", "HSE06 with spin–orbit coupling isn't set up here for magnets.", "Spin–orbit coupling, which is left out, may change this gap.", "The remaining notes are on the crystal's structure and ground state.", "r²SCAN+rVV10 can choose the wrong magnetic order, or give one to a crystal that really has none."], "structure": {"cell": {"a": 7.386, "b": 11.574, "c": 7.33, "beta": 95.08}, "sites": [["Rb", "2a", 0, 0, 0], ["Ag", "2b", 0, 0.3129, 0.5], ["In", "2b", 0, 0.6592, 0.5], ["Br", "4c", 0.119, 0.4786, 0.7194], ["Br", "4c", 0.1766, 0.7947, 0.737], ["Br", "4c", 0.1965, 0.1586, 0.6896]], "relaxed_in": "r²SCAN+rVV10", "starting_structure": "a calculated one from the Alexandria database"}, "values": {"band_gap_eV": 1.16, "gap_type": "indirect", "least_direct_gap_eV": 1.25, "band_gap_with_spin_orbit_eV": null, "sizes_of_the_largest_moments_within_atomic_spheres_μB": {"Ag": 0.33, "Br": 0.14}}, "ground_state": {"method": "r²SCAN+rVV10", "program": "dft", "energy_above_hull_meV_per_atom": 62, "band_gap_eV": 0.44, "magnetic_order": "antiferromagnetic"}, "run_times": {"this_property": ["HSE06 single point with band energies (18 atoms, 12 k-points, bands at 6 k-points, spin-polarised): 91 s on 32 vCPUs (Intel Xeon)."]}}